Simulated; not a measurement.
{"formula": "MnSbO4", "space_group": "Cmmm", "property": "magnetic ordering temperature, exchange couplings and magnons", "method": {"name": "r²SCAN linear response, with a classical Monte Carlo", "program": "The DFT code and UppASD 6.0.2"}, "notes": ["These values belong to the calculated collinear order, which may well not be the real one, and another order would have others.", "The spins are turned slightly, with all the electrons free to relax, and the energy is mapped on E = −Σ J e·e over pairs of unit vectors, so a positive J favours parallel spins.", "The response leaves out the U with which the crystal was relaxed.", "The model leaves out anisotropy, which can hold a collinear order against a small gain.", "The Curie–Weiss temperature is much rougher than an ordering temperature, and can have the wrong sign where couplings compete.", "A coupling's neighbours are the number of such pairs that an atom of its first site has, on average.", "With the same couplings, quantum spins S would have mean-field and Curie–Weiss temperatures (S + 1)/S times as large as these classical ones.", "The values leave out spin–orbit coupling.", "The remaining notes are on the crystal's structure and ground state.", "In our tests on oxides, the gap in r²SCAN with a U missed measured ones by 0.5 eV on average, and was about as often too wide as too narrow.", "r²SCAN+U can choose the wrong magnetic order, or give one to a crystal that really has none."], "caution": "Some of these results are doubtful; see the notes after them.", "values": {"neel_temperature_K": 80, "mean_field_temperature_K": 208, "curie_weiss_temperature_K": -228, "model_keeps_the_order": false, "magnon_bandwidth_meV": null, "mean_spins_with_what_they_induce_μB": {"Mn": 3.96}, "chief_couplings": [{"pair": "Mn–Mn", "distance_Å": 3.0, "neighbours": 2, "spins": "opposed", "J_meV": -22.2}, {"pair": "Mn–Mn", "distance_Å": 4.78, "neighbours": 4, "spins": "half opposed", "J_meV": -1.3}, {"pair": "Mn–Mn", "distance_Å": 7.07, "neighbours": 2, "spins": "opposed", "J_meV": -4.5}]}, "structure": {"cell": {"a": 6.445, "b": 7.066, "c": 3.001}, "sites": [["Mn", "2a", 0, 0, 0], ["Sb", "2c", 0.5, 0, 0.5], ["O", "4h", 0.1906, 0, 0.5], ["O", "4i", 0, 0.3164, 0]], "relaxed_in": "r²SCAN+U (U = 1.7 eV on Mn)", "starting_structure": "a calculated one from the Alexandria database"}, "ground_state": {"method": "r²SCAN+U", "program": "dft", "energy_above_hull_meV_per_atom": 0, "magnetic_order": "antiferromagnetic"}, "notes_on_the_results": {"notes": ["In this calculation it is an insulator.", "All of one atom's couplings add up to: Mn +53.8 meV. In such a sum each counts as positive where it favours this order. The model fades them out between 7 and 14 Å, and each sum is of the faded ones, though the chief couplings are given whole. In the model, parallel spins lie 56 meV per spin above this order, with the structure held.", "Cooled in UppASD, the model ends in a spiral or canted state, 0.17 meV per spin below this order. That gain is 0.6% of the cooled state's energy. In that state the Mn–Mn pairs at 4.78 Å that are parallel in this order have a mean cosine of −0.14, and the Mn–Mn pairs at 4.78 Å that are opposed in this order have a mean cosine of −0.12.", "In a classical Monte Carlo (UppASD) the cooled state orders at 80 K, against 208 K in mean field. That state isn't the collinear order that was calculated, but is nearly level with it and has no net moment either, so its temperatures are taken for the crystal's. In one direction its order has next to no stiffness, since its layers or chains are hardly coupled or since couplings cancel, and a lone layer or chain of such spins never quite orders. So the Monte Carlo's figure is only an estimate: the temperature at which the order spreads across the finite sample that was simulated, or across one of its layers. Whether and where the real crystal orders would depend on its anisotropy and on quantum fluctuations, which are left out.", "The response is on a k-mesh of 126 points, with a smearing of 0.05 eV.", "For Cr, Mn, Fe and Ni, r²SCAN's couplings are usually too strong (judging by Alaei et al., arXiv:2504.15764). Classical spins order too low, which partly hides that in the temperature."]}, "run_times": {"this_property": ["r²SCAN single point (12 atoms, 120 k-points, spin-polarised, light settings): 23 s on 4 vCPUs (AMD EPYC).", "r²SCAN single point with exchange couplings (12 atoms, 126 k-points, spin-polarised): 11 min on 4 vCPUs (Intel Xeon).", "UppASD, classical Heisenberg Monte Carlo temperature scan with the model's ground state (2 spins and 162 couplings per cell, supercells of some thousands of spins): 6.0 min on 2 vCPUs (AMD EPYC).", "Together these used 59 vCPU-minutes."]}}